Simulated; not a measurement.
{"formula": "Y2ZnS4", "space_group": "Pnma", "property": "point defect", "of": {"defect": "interstitial H"}, "method": {"name": "r²SCAN supercell at one k-point, searched from several starting structures in PBEsol, corrected for its size, and set against HSE06's band edges", "program": "VASP 6.6.1, with our DFT code for the band edges and the permittivity, and pydefect 0.10.1 for the correction", "known_error": "Hydrogen's levels were 0.07 eV from measured ones on average in eight semiconductors, though in wide gaps it came out deep where a shallow state is also seen; formation energies were 0.5 eV off for Schottky and Frenkel pairs, nearly all in halides, and a like calculation of neutral oxygen vacancies was 0.8 eV off."}, "notes": ["Charges from +1 to −1 were calculated, in a supercell of 56 atoms whose images lie 10.1 Å apart. There, at one mean-value k-point, away from Γ, VASP relaxed eleven defect structures with PBEsol, and then, with r²SCAN, the best at each charge that the defect held. A relaxation stops, often at its first step in the second functional, once it is predicted to gain under 4 meV more in the first or 8 meV in the second, and that gain is counted. One that runs out of steps may have up to 50 meV left. The size correction (after Kumagai and Oba) uses a static permittivity of 11.8 to 14.0 by axis.", "Only its likeliest places were calculated, so a lower one may have been missed. Only the nearest neighbours are listed, so longer bonds may be left out. HSE06 often makes so wide a gap too narrow, by a few tenths of an eV or, in the widest, by over 2 eV, so levels may lie further from one edge or both than is given, and one just inside the true gap may be missed. The edges' error also passes into the formation energies of charged states, and of those with a shallow or localised carrier.", "The remaining notes are on the crystal's structure and ground state.", "The gap in r²SCAN is typically 20 to 30% too narrow, by our tests."], "caution": "Some of these results are doubtful; see the notes after them.", "values": {"host_band_gap_eV": 3.38, "stable_charges": [1, -1], "further_charges_may_be_stable": true, "transition_levels": [{"charges": "+1/-1", "above_valence_band_eV": 2.06, "below_conduction_band_eV": 1.32}], "formation_energy_with_fermi_level_at_valence_band_top_eV": {"+1": -0.3, "-1": 3.82}, "formation_energy_with_fermi_level_in_mid_gap_eV": 1.39, "growth_for_these_energies": {"favours_the_defect": "most", "chemical_potentials_from_elements_at_0_K_eV": {"H": -0.71}, "in_equilibrium_with": ["H₂ gas at 1000 K and 1 bar"]}}, "structure": {"cell": {"a": 13.518, "b": 7.892, "c": 6.306}, "sites": [["Y", "4a", 0, 0, 0], ["Y", "4c", 0.2336, 0.25, 0.4947], ["Zn", "4c", 0.4081, 0.25, 0.912], ["S", "4c", 0.0687, 0.25, 0.7414], ["S", "4c", 0.4096, 0.25, 0.2738], ["S", "8d", 0.1679, 0.5158, 0.2463]], "relaxed_in": "r²SCAN", "starting_structure": "a calculated one from the Materials Project"}, "ground_state": {"method": "r²SCAN", "program": "our DFT code", "energy_above_hull_meV_per_atom": 17, "magnetic_order": "none"}, "notes_on_the_results": {"notes": ["Aligned by the mean electrostatic potential, HSE06's valence-band top lies 0.39 eV below r²SCAN's, and its conduction-band bottom 0.21 eV above r²SCAN's, whose gap is 2.78 eV with the supercell's settings. Unless it is said below, a deep level stays put while those edges move, so its depth changes by that edge's shift.", "The level (+1/−1) is where those two charges cross, but the charge 0 may be stable between them, since the search for a trapped electron found only one that has at most a quarter of its orbital on any one atom, and whose depth this method can't give. The charge of −1 may not be stable at all, since the state at a charge of 0 may lie lower.", "At a charge of +1, it has 1 S at 1.34 Å. At a charge of −1, it has 3 Y at 2.25 to 2.33 Å and 3 S at 2.73 Å.", "These further numbers aren't settled. A state at a charge of 0 isn't counted, since a carrier might trap itself more deeply. If it is counted, then by r²SCAN's own states, at +1, 0 and −1, the metastable (+1/0) lies 0.34 eV below the conduction-band bottom. At a charge of 0 the search for a trapped electron found one that is bound by 0.14 eV, but only 22% of it lies on its leading atom. The distortion that traps the electron costs 0.44 eV, so that its light would peak at 2.80 eV.", "H₂ is taken as no richer than at 1000 K and 1 bar, and all else is at 0 K. Steam and hydrogen's other gaseous compounds are counted only as solids at 0 K, so in a crystal that hydrogen reduces easily the true formation energy is higher. With the Fermi level less than 0.30 eV above the valence-band top its energy is below zero, so it would form until it had pushed the Fermi level back.", "The remaining notes are on the crystal's structure and ground state.", "Learned potentials relaxed some other structures of this formula and put them higher, and DFT didn't calculate them, so one may still be lower."]}, "run_times": {"this_property": ["Our DFT code, r²SCAN single point (28 atoms, 18 k-points): 12 s on 4 vCPUs (AMD EPYC 9R45).", "Our DFT code, HSE06 single point (28 atoms, 18 k-points): 1.9 min on 32 vCPUs (AMD EPYC).", "Our DFT code, r²SCAN single point with band energies (28 atoms, 32 k-points, bands at 4 k-points): 35 s on 4 vCPUs (Intel Xeon 6975P-C).", "Our DFT code, r²SCAN DFPT Γ-point phonons, permittivity and Born charges with their ground state (28 atoms, 24 k-points, further k-points of its own for the field's response): 6.5 min on 16 vCPUs (AMD EPYC).", "pydefect, finite-size charge corrections, 15 runs: 2 to 3 s each on 4 vCPUs, summing to 34 s.", "Its runs, timed or not, include those on the perfect crystal, and any on an element, but not those behind its hull of competing phases."]}}